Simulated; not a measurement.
{"formula": "C20H20MnN2O8", "space_group": "P-1", "property": "magnetic ground state among collinear orders", "method": {"name": "r²SCAN+rVV10", "program": "dft", "known_error": "On insulators without a U in our tests, it told rightly whether a magnet has a net moment or is an antiferromagnet in 124 of 135, missed measured ordered moments by 0.4 μB on average, and gave an order to 9 of 22 that really have none. Its competing phases and elements may have used any of our builds. Put on one zero, their energies agreed within 0.13 meV per atom in nine of ten, but about one magnetic run in fifty ended in another state."}, "notes": ["The moments are spins alone, and a site's is that within a sphere whose radius is about 0.4 of its atom's shortest bond.", "Without a U, the gap in r²SCAN+rVV10 of a compound with moments on an open d shell can be several times too narrow."], "caution": "Some of these results are doubtful; see the notes after them.", "structure": {"cell": {"a": 5.614, "b": 8.001, "c": 10.763, "alpha": 105.32, "beta": 96.96, "gamma": 98.8}, "sites": [["N", "2i", 0.0079, 0.2003, 0.1924], ["H", "2i", 0.1299, 0.7722, 0.3898], ["H", "2i", 0.1298, 0.9862, 0.6017], ["H", "2i", 0.2391, 0.5599, 0.2543], ["H", "2i", 0.265, 0.2445, 0.9419], ["H", "2i", 0.3107, 0.727, 0.8738], ["H", "2i", 0.3255, 0.5141, 0.6672], ["H", "2i", 0.3266, 0.1478, 0.2776], ["H", "2i", 0.3378, 0.3519, 0.4937], ["H", "2i", 0.3884, 0.5445, 0.117], ["H", "2i", 0.47, 0.1273, 0.9318], ["Mn", "1a", 0, 0, 0], ["C", "2i", 0.0026, 0.4382, 0.4359], ["C", "2i", 0.1302, 0.7159, 0.13], ["C", "2i", 0.1697, 0.706, 0.79], ["C", "2i", 0.1784, 0.5872, 0.6718], ["C", "2i", 0.1851, 0.2255, 0.2945], ["C", "2i", 0.1895, 0.3413, 0.4161], ["C", "2i", 0.2937, 0.8699, 0.4373], ["C", "2i", 0.292, 0.9909, 0.5565], ["C", "2i", 0.3229, 0.6354, 0.1945], ["C", "2i", 0.4957, 0.122, 0.6195], ["O", "2i", 0.0859, 0.3633, 0.8921], ["O", "2i", 0.209, 0.8574, 0.102], ["O", "2i", 0.3394, 0.1595, 0.9804], ["O", "2i", 0.4675, 0.2385, 0.7325]], "relaxed_in": "r²SCAN+rVV10", "starting_structure": "a measured one from the Crystallography Open Database"}, "values": {"magnetic_order": "ferromagnetic", "kind_of_order_is_decided_in_this_method": false, "net_moment_μB_per_formula_unit": 5.0, "magnetisation_T": 0.13, "site_moments_μB": {"Mn": 4.21}, "list_of_orders": [{"order": "spins opposed in all of the Mn–Mn pairs at 5.61 Å, all at 8.00 Å and none at 10.76 Å", "energy_meV_per_magnetic_atom": -0.5}, {"order": "spins opposed in all of the Mn–Mn pairs at 5.61 Å, none at 8.00 Å and all at 10.76 Å", "energy_meV_per_magnetic_atom": -0.5}, {"order": "spins opposed in all of the Mn–Mn pairs at 5.61 Å, all at 8.00 Å and all at 10.76 Å", "energy_meV_per_magnetic_atom": -0.3}, {"order": "spins opposed in all of the Mn–Mn pairs at 5.61 Å, none at 8.00 Å and none at 10.76 Å", "energy_meV_per_magnetic_atom": -0.3}, {"order": "parallel spins", "energy_meV_per_magnetic_atom": 0}]}, "ground_state": {"method": "r²SCAN+rVV10", "program": "dft", "energy_above_hull_meV_per_atom": 194}, "notes_on_the_results": {"notes": ["By their coarse meshes of k-points, the list's energies can be several meV off.", "The lowest orders that were compared lie within 1 meV per magnetic atom of each other, so in this method the crystal would order only below about 10 K, if at all, unless other pairs of spins couple more strongly.", "Its volume ends 6% smaller than in the measured structure from which it began. The calculation leaves out thermal and zero-point expansion.", "The magnetic order is undecided, since the lowest states are too close to rank with confidence. One of them has opposed spins and no net moment, and the values are for another.", "No state is clearly lower than this one, of those found from eight collinear starts. The list's distances and energies, per Mn, are from rougher runs with fewer k-points, on the structure relaxed from parallel spins. With the full k-points, and relaxed only where that promised a gain, the best other state lies 0.5 meV per Mn lower. That is so slight that parallel spins are shown by convention. The gap depends on the order: in r²SCAN+rVV10 and on the same k-points, another state, with opposed spins and no net moment, has a gap that is 0.07 eV wider. The list leaves out further states, from −0.3 up.", "Other spin states of Mn were relaxed from the one that is given, of a net 5 μB per Mn, with any net moment held. They kept its symmetry, so another distortion could lower them. The state of 3 μB lies 483 meV per Mn higher, and has no gap, so it may well need such a distortion. Holding a net 1 μB per Mn in place of 5 costs 1.8 eV with no atom moved, so that wasn't relaxed."]}}